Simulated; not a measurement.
{"property": "how strain changes a hop's barrier", "host": "zinc-blende GaSb", "formula": "GaSb", "defect": "an interstitial K", "symbol": "K_i", "method": "Plane-wave PAW DFT, in a supercell of 256 sites with one k-point away from Γ, Gaussian smearing of 0.01 eV and no symmetry, at 0 K and without vibrations, dispersion or spin–orbit coupling. The starts are the lowest form and the highest saddle of the lowest path for long-range travel that a search with elastic bands had found in r²SCAN, without strain and with an older build. r²SCAN relaxed the atoms to 0.005 eV/Å without strain, and to 0.01 at each strain of the series. The saddle, to twice those forces, came from a minimum-mode search that tested its curvature and order once but not its ends, and was mostly followed by relaxations across that mode and our own Newton steps along it. HSE06 and PBEsol each moved the atoms again, without strain. Each method has its own lattice and elastic constants, and its cutoff's middle is 450 eV in r²SCAN, 390 eV in HSE06 and 390 eV in PBEsol. Each relaxed cell was searched for lower electronic states. A strained one starts from the unstrained structure and magnetic order, so another form may come lower under strain. Dipoles come from the stress less the perfect supercell's, averaged over the defect's own symmetry. Charged formation energies have Kumagai and Oba's correction, with r²SCAN's static permittivity and its slope in the strain. Their dipoles take the band edge's own slope, in place of the program's estimated offset. A barrier is a plain difference of energies.", "known_error": "This kind missed its check against measurements. The main methods missed five measured migration volumes, all small, by 93% of their mean size on average. Only one was in a host with a gap, germanium, where r²SCAN has the right sign but over twice the size. No saddle's anisotropy was checked. A migration volume can depend on the supercell's size, mostly in oxides and Ge. In r²SCAN a larger supercell changed 13 of 77 migration volumes by over 10% and 0.5 Å³, with a median of 19% among those. Ten of them were among the 32 in oxides, and two among the five in Ge.", "definitions": "Strain and stress are positive in tension. The conventional cell's a lies along x and its b in the plane of x and y, and tensors are listed as xx, yy, zz, yz, xz and xy. The elastic dipole is minus the formation energy's slope in the strain, with the atoms' chemical potentials fixed. The relaxation volume is that energy's slope in the pressure, where 1 Å³ is 6.24 meV/GPa. It's the crystal's change of volume at a fixed number of sites. An atom's listed neighbours are only its nearest, and may leave out bonds that are over about a tenth longer. A charged defect's values depend on where its electrons go, and have the Fermi level tied to the valence band's top unless they name the conduction band. Where a strain splits either edge, dipoles and slopes take its mean. The barrier is the saddle's energy over the lowest form's, which needn't lie beside it, and leaves out the defect's formation. The migration dipole is the saddle's less the mean over the lowest form's orientations, and a positive migration volume means that pressure raises the barrier. Under biaxial strain the crystal is a film on the named plane with a free face, and under uniaxial stress a bar along the named direction with free sides, both by linear elasticity. Slopes are for the printed orientation under each equivalent plane or direction. The series takes at each sign the one that lowers the energy most, as if the defect could turn, and does so for the form and the saddle separately, so it gives the easiest copy of this hop, which needn't be enough for long-range travel. The barrier's slopes hold only while a strain splits the lowest form's orientations by less than kT.", "notes": ["This charge needn't be the stable one at a given Fermi level."], "host_crystal": {"space_group": "F-43m", "a_b_c_Å": {"r²SCAN": [6.132, 6.132, 6.132], "HSE06": [6.141, 6.141, 6.141], "PBEsol": [6.111, 6.111, 6.111]}, "volume_per_atom_Å3": {"r²SCAN": 28.82, "HSE06": 28.94, "PBEsol": 28.53}, "bulk_modulus_GPa": {"r²SCAN": 54, "HSE06": 54, "PBEsol": 48}, "elastic_constants_in_r²SCAN_GPa": {"C11": 87, "C12": 37, "C44": 44}, "band_gap_eV": {"r²SCAN": 0.42, "HSE06": 0.73}, "gap_under_pressure_meV_per_GPa": {"r²SCAN": 141.1, "HSE06": 153.1}}, "lowest_form": {"charge": 1, "net_spin_μB": 0, "structure_in_r²SCAN": {"point_group_within_0.04_Å": "-43m", "in_words": "One K lies between the sites, with 4 Ga at 2.88 Å and 6 Sb at 3.16 Å.", "nearest_atoms_Å": ["K 0.00 0.00 0.00", "Ga -1.66 -1.66 -1.66", "Ga 1.66 1.66 -1.66", "Ga 1.66 -1.66 1.66", "Ga -1.66 1.66 1.66", "Sb 0.00 0.00 3.16", "Sb 0.00 0.00 -3.16", "Sb 0.00 -3.16 0.00", "Sb 3.16 0.00 0.00", "Sb -3.16 0.00 0.00", "Sb 0.00 3.16 0.00"]}, "Bader_charges_and_volumes_in_r²SCAN": "K +0.63 e and 15.6 Å³; the perfect host's Ga +0.38 e and 20.9 Å³; the perfect host's Sb -0.38 e and 36.8 Å³", "elastic_dipole_eV": {"r²SCAN": [11.1, 11.1, 11.1, 0.0, 0.0, 0.0], "HSE06": [10.8, 10.8, 10.8, 0.0, 0.0, 0.0]}, "relaxation_volume_Å3": {"r²SCAN": 33.3, "HSE06": 32.2}, "relaxation_volume_with_the_Fermi_level_at_the_conduction_band_Å3": {"r²SCAN": 55.9, "HSE06": 56.7}}, "saddle": {"charge": 1, "net_spin_μB": 0, "structure_in_r²SCAN": {"point_group_within_0.04_Å": "3m", "in_words": "One K lies between the sites, with 3 Ga at 2.85 Å, 3 Sb at 2.87 Å and 1 Sb at 3.76 Å. The host's other largest moves are Sb by 0.35 Å, Sb by 0.35 Å and Sb by 0.35 Å.", "nearest_atoms_Å": ["K 0.00 0.00 0.00", "Ga -0.84 -0.84 -2.59", "Ga 2.59 -0.84 0.84", "Ga -0.84 2.59 0.84", "Sb 0.99 0.99 2.51", "Sb 0.99 -2.51 -0.99", "Sb -2.51 0.99 -0.99", "Sb -2.17 -2.17 2.17"]}, "Bader_charges_and_volumes_in_r²SCAN": "K +0.63 e and 16.6 Å³", "elastic_dipole_eV": {"r²SCAN": [13.3, 13.3, 13.3, 4.6, 4.6, -4.6], "HSE06": [13.0, 13.0, 13.0, 4.5, 4.5, -4.5]}, "relaxation_volume_Å3": {"r²SCAN": 39.9, "HSE06": 38.8}, "relaxation_volume_with_the_Fermi_level_at_the_conduction_band_Å3": {"r²SCAN": 62.5, "HSE06": 63.4}}, "hop": {"largest_moves_between_its_ends": "K by (-1.5, -1.5, 1.5) Å", "barrier_eV": {"r²SCAN": 1.44, "HSE06": 1.45, "PBEsol": 1.33}, "migration_dipole_eV": {"r²SCAN": [2.2, 2.2, 2.2, 4.6, 4.6, -4.6], "HSE06": [2.2, 2.2, 2.2, 4.5, 4.5, -4.5], "PBEsol": [2.0, 2.0, 2.0, 4.1, 4.1, -4.1]}, "migration_volume_Å3": {"r²SCAN": 6.5, "HSE06": 6.7, "PBEsol": 6.5}, "slopes_of_the_barrier": {"meV_per_%_of_biaxial_strain": {"(0 0 1), (0 1 0), (1 0 0)": {"r²SCAN": -25, "HSE06": -26, "PBEsol": -21}}, "meV_per_%_of_strain_under_uniaxial_stress": {"[1 1 0], [1 0 -1], [0 1 -1]": {"r²SCAN": 35, "HSE06": 33, "PBEsol": 33}, "[1 -1 0], [0 1 1], [1 0 1]": {"r²SCAN": -59, "HSE06": -58, "PBEsol": -53}}}, "classical_rates_with_an_assumed_prefactor_of_1e13_per_s": {"at_400_°C": {"log10_of_hops_per_s": {"r²SCAN": 2.2, "HSE06": 2.2, "PBEsol": 3.0}, "factor_at_1_GPa_of_pressure": {"r²SCAN": 0.5, "HSE06": 0.49, "PBEsol": 0.5}, "range_of_the_methods_in_decades": 0.9}}}, "agreement_of_the_methods": "Each of the defect's volumes and slopes has 2 to 3 methods. Of the 8 that aren't close to zero, they agree on every sign, and their range is a median 3% of the largest size.", "series_in_r²SCAN": {"hydrostatic_pressure": {"volume_change_%": [-1.5, 0.0, 1.5], "pressure_GPa": [0.83, 0.0, -0.77], "lowest_form": {"mean_distance_from_K_to_its_4_nearest_Ga_Å": [2.864, 2.878, 2.893]}, "saddle": {"mean_distance_from_K_to_its_3_nearest_Ga_Å": [2.835, 2.851, 2.868]}, "barrier_eV": [1.472, 1.44, 1.407]}, "biaxial_strain_on_(0 0 1)_unless_another_is_named": {"strain_%": [-2.0, -1.0, 0.0, 1.0, 2.0], "stress_GPa": [-1.99, -0.96, 0.0, 0.89, 1.71], "volume_change_per_unit_strain": 1.15, "lowest_form": {"mean_distance_from_K_to_its_4_nearest_Ga_Å": [2.857, 2.867, 2.878, 2.889, 2.901]}, "saddle": {"mean_distance_from_K_to_its_3_nearest_Ga_Å": [2.828, 2.84, 2.851, 2.864, 2.876]}, "barrier_eV": [1.477, 1.462, 1.44, 1.412, 1.378]}, "uniaxial_stress_along_[1 1 0]_unless_another_is_named": {"strain_%": [-1.0, 0.0, 1.0], "stress_GPa": [-0.92, 0.0, 0.87], "volume_change_per_unit_strain": 0.56, "lowest_form": {"mean_distance_from_K_to_its_4_nearest_Ga_Å": [2.873, 2.878, 2.884]}, "saddle": {"direction": ["[1 1 0]", null, "[1 -1 0]"], "mean_distance_from_K_to_its_3_nearest_Ga_Å": [2.849, 2.851, 2.861]}, "barrier_eV": [1.403, 1.44, 1.38]}}, "run_times": ["r²SCAN relaxation and search for lower states of the perfect supercell, in the DFT code (256 atoms): 336 s on 32 vCPUs (Intel Xeon).", "r²SCAN relaxation and search for lower states, in the DFT code (257 atoms): 783 s on 32 vCPUs (AMD EPYC 9755).", "r²SCAN relaxations and searches for lower states under strain of the perfect supercell, in the DFT code, 4 runs (256 atoms): 1,083 to 1,959 s each on 32 vCPUs (AMD EPYC 9755).", "r²SCAN relaxations and searches for lower states under strain, in the DFT code (257 atoms): 4,808 s on 32 vCPUs (AMD EPYC 9755).", "r²SCAN saddle search and search for lower states, in the DFT code (257 atoms): 2,424 s on 32 vCPUs (Intel Xeon 6975P-C).", "r²SCAN saddle searches and searches for lower states under strain, in the DFT code (257 atoms): 4,726 s on 32 vCPUs (Intel Xeon 6975P-C).", "HSE06 relaxation and search for lower states of the perfect supercell, in the DFT code (256 atoms): 101 s on one H100.", "HSE06 relaxation and search for lower states, in the DFT code (257 atoms): 104 s on one H100.", "HSE06 saddle search and search for lower states, in the DFT code (257 atoms): 107 s on one H100.", "PBEsol relaxation and search for lower states of the perfect supercell, in the DFT code (256 atoms): 371 s on 32 vCPUs (AMD EPYC 9755).", "PBEsol relaxation and search for lower states, in the DFT code (257 atoms): 539 s on 32 vCPUs (AMD EPYC 9755).", "PBEsol saddle search and search for lower states, in the DFT code (257 atoms): 531 s on 32 vCPUs (AMD EPYC 9755)."]}